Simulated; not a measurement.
{"formula": "CsNO2", "space_group": "P3_121", "property": "refractive index and optical absorption", "method": {"name": "r²SCAN by independent particles, moved to HSE06's gap, without excitons, local fields, phonons or spin–orbit coupling", "program": "dft", "known_error": "In our tests on 54 crystals with direct gaps over 1.2 eV, it missed the refractive index measured below the gap by 3% on average, while Abbe numbers were about a quarter too high, and absorption near the edge was often only half the measured."}, "notes": ["Local fields, which are strong in a molecule or a molecular ion, would lower the index most along its bonds, and can halve the birefringence.", "The nitrite ion also absorbs light near 3.5 eV, by an excitation within the ion, which a band gap leaves out (in water at 354 nm: Holliman et al., 2017, Sci. Rep. 7, 11105).", "Coordinates of k are in the reciprocal axes of the conventional cell.", "The remaining notes are on the crystal's structure and ground state.", "The gap in r²SCAN is typically 20 to 30% too narrow, by our tests."], "values": {"refractive_index_at_long_wavelengths": 1.6, "electronic_permittivity": 2.55, "refractive_index_at_589_nm": 1.62, "refractive_index_at_589_nm_by_polarisation": {"across c": 1.57, "along c": 1.7}, "birefringence_at_long_wavelengths": 0.125, "birefringence_at_589_nm": 0.136, "abbe_number": 43, "onset_of_direct_absorption_at_1_per_μm_eV": 4.46, "onset_above_band_gap_eV": 0.16, "onset_of_direct_absorption_at_10_per_μm_eV": 6.46, "direct_absorption_at_589_nm_per_μm": 0, "efficiency_of_an_ideal_solar_cell_0.5_μm_thick_by_direct_absorption_percent": 0.0}, "structure": {"cell": {"a": 5.934, "c": 7.889}, "sites": [["Cs", "3a", 0.303, 0, "1/3"], ["N", "3b", 0.3166, 0, "5/6"], ["O", "6c", 0.1087, 0.4847, 0.0524]], "relaxed_in": "r²SCAN", "starting_structure": "a calculated one from the Materials Project"}, "ground_state": {"method": "r²SCAN", "program": "dft", "energy_above_hull_meV_per_atom": 0, "magnetic_order": "none"}, "notes_on_the_results": {"notes": ["Every transition is moved up by 1.51 eV, which makes the least direct gap 4.46 eV, as in HSE06. The band gap in HSE06 is 4.29 eV, and without phonons nothing is absorbed between the two.", "The transition across r²SCAN's least direct gap, at a point near k = (0.31, 0.01, 0.33), is weak: its Kane energy 2|p|²/m is 0.02 eV, as a mean over polarisations (0.02 across c and 0.01 along c). The first transition at that point whose mean Kane energy is 1 eV or more lies 2.04 eV higher.", "The polarisations' onsets lie close together: their spread, from where one reaches 1 per μm to where all do, is 0.02 eV.", "Up to 11 eV, the mean ε₂, smoothed, has peaks of 0.36 at 4.7 eV, 4.3 at 6.8 eV, 0.50 at 8.0 eV and 1.6 at 9.9 eV.", "The onsets share the error of HSE06's gap. In our tests on crystals other than halides to which it gave 4 to 6 eV, HSE06 missed 14 measured band gaps by 0.4 eV on average, nearly always too narrow, and 28 edges of absorption by as much, either way."]}, "run_times": {"this_property": ["HSE06 single point with band energies (12 atoms, 36 k-points, bands at 4 k-points): 21 s on 16 vCPUs (AMD EPYC).", "r²SCAN single point with independent-particle optics, 2 runs (12 atoms, 100 k-points): 13 s (1 k-point for the optics, 23 empty bands) and 4.6 min (47 empty bands) on 4 vCPUs (AMD EPYC).", "Together these used 25 vCPU-minutes."]}}